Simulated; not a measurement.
{"formula": "Sc6Zn2Ga", "space_group": "Immm", "property": "orbital make-up of the electronic states", "method": {"name": "r²SCAN, with Löwdin's projections of the states", "program": "our DFT code", "known_error": "In our tests on 61 crystals, our DFT code and VASP agreed within 0.05 eV on a centre and 1 point on a share nine times in ten, but another choice of orbitals often changes a share by 10 to 60% of itself, and typically moves a centre by 0.1 eV, or by 0.3 for an early metal's d and 0.7 for a metal's p."}, "notes": ["Our DFT code projects the states on free atoms' orbitals, made orthogonal by Löwdin's method, and our own script averages over energy, so counts and shares are approximate.", "A shell's centre is the mean energy of the middle 80% of its filled states, over all its element's atoms, and its marks are the means around their 10% and 90% points. Its count includes its share of the bonds, so a formally empty shell has one too.", "In our tests against measurement (in arXiv:1505.05245 and arXiv:2007.11150), r²SCAN put the d states of Zn and Cd 1.6 to 3.2 eV too high.", "Energies are from the Fermi level, and states are counted down to −17 eV. A shell may have gaps between its marks, so its centre is a mean and needn't be a level. Weight in a distant band can pull a mark far out, and the centre too.", "Densities of states are of both spins, and are converged to about 5%, except beside narrow peaks and in dips. Those at the Fermi level are averaged over about 0.1 eV, so beside a steep edge they take in its tail.", "The rest of the states lies in shells that aren't named, such as most elements' outer s, or in no orbital, as between the atoms. Most metals' empty p shells aren't projected on, so their neighbours' counts and shares take in part of that weight.", "The d shell of Sc is wide enough to take in part of the neighbours' states, so its weight in the filled states and at the Fermi level can be too high."], "structure": {"cell": {"a": 8.952, "b": 9.262, "c": 9.158}, "sites": [["Sc", "8l", 0, 0.1791, 0.2181], ["Sc", "8m", 0.3213, 0, 0.2681], ["Sc", "8n", 0.3018, 0.2452, 0], ["Zn", "4e", 0.1398, 0, 0], ["Zn", "4g", 0, 0.3698, 0], ["Ga", "2b", 0, 0.5, 0.5], ["Ga", "2c", 0.5, 0.5, 0]], "relaxed_in": "r²SCAN", "starting_structure": "a calculated one from the Alexandria database"}, "values": {"filled_shells": {"Sc 3d": {"electrons_per_atom": 1.9, "centre_eV": -1.14, "lower_mark_eV": -3.8, "upper_mark_eV": -0.2}, "Zn 3d": {"electrons_per_atom": 9.9, "centre_eV": -7.33, "lower_mark_eV": -7.7, "upper_mark_eV": -7.1}, "Ga 4s": {"electrons_per_atom": 1.3, "centre_eV": -6.41, "lower_mark_eV": -7.4, "upper_mark_eV": -3.7}, "Ga 4p": {"electrons_per_atom": 3.0, "centre_eV": -2.01, "lower_mark_eV": -3.7, "upper_mark_eV": -0.8}}, "states_at_the_fermi_level_per_eV_per_atom": 0.83, "mean_states_per_eV_per_atom_in_ranges_from_the_fermi_level": {"−1.5 to 0 eV": 0.89, "−0.3 to 0 eV": 0.81, "0 to 0.3 eV": 0.85, "0 to 1.5 eV": 1.21}, "shares_at_the_fermi_level_percent": {"Sc 3d": 81, "Ga 4p": 2, "Zn 3d": 1, "the rest": 16}, "states_at_the_fermi_level_per_eV_per_atom_of_its_element": {"Sc 3d": 1.02, "Zn 3d": 0.019, "Ga 4s": 0.024, "Ga 4p": 0.17}}, "ground_state": {"method": "r²SCAN", "program": "our DFT code", "energy_above_hull_meV_per_atom": 65, "magnetic_order": "none"}, "notes_on_the_results": {"notes": ["Within 1.5 eV of the Fermi level the density of states, per eV and atom and averaged over about 0.1 eV, is highest (1.58) at +1.20 eV. Within 1.5 eV of the Fermi level it is lowest (0.73) at −0.80 eV."]}, "run_times": {"this_property": ["Our DFT code, r²SCAN single point with density of states (18 atoms, 6×6×6 k-mesh, 10×10×10 k-mesh for the density of states): 1.8 min on 16 vCPUs (Intel Xeon)."]}}